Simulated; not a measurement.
{"material": "amorphous Si₁O₀.₄₄N₁.₀₄ on InAlAs₂", "family": "amorphous insulators on silicon, germanium and other cubic channels", "design": {"channel": "InAlAs2", "host": "Si", "guest": null, "share": 0.2, "nitrogen": 0.7}, "what": "one periodic stack of amorphous Si₁O₀.₄₄N₁.₀₄ and InAlAs₂(001), with two interfaces", "formula": "Al24In24As40N82O35Si73", "method": "A stack is periodic, with two abrupt interfaces on InAlAs₂(001), and has no native oxide, interlayer, hydrogen or fixed charge. Both of the channel's faces end in Al and In. The insulator has just enough extra anions to take the electrons of the faces' cut bonds. The channel is an unstrained, ordered cell of eight atoms, and not a random alloy. The insulator was melted and quenched between the faces by the learned potential PET-MAD, with every mass set to 25 u, under restraints that keep the channel whole, its back bonds free of anions, the anions apart and the film unpolarised. Then r²SCAN relaxed it for up to about eight steps at one k-point, with the channel's inner planes held, and lined up the two sides by the potentials at their atoms. The insulator's edges are medians over 5 cells of the glass alone, which PET-MAD quenched and r²SCAN relaxed. They are from PBE0 with 1/ε∞ of exact exchange, in one snapshot of PET-MAD's zero-point and 300 K vibrations. The channel's edges are HSE06's at r²SCAN's lattice, with the valence edge raised as spin–orbit coupling raises r²SCAN's. The code is our DFT code, but for the channel's lattice and spin–orbit shift and the glass's ε∞, which are VASP's.", "check_against_measurements": {"summary": "This method failed its check, against internal photoemission from one group on 12 channels and photoemission from seven groups on silicon. Between channels, a change in the insulator's conduction edge over the channel's valence edge was 0.68 eV off (root mean square), where 0.5 was allowed and predicting no change gives 0.70. A change of insulator was 0.69 eV off for electrons, against 0.64, and 0.87 for holes, against 0.92. Without silica, both were about twice as far off as predicting no change. Against internal photoemission, the conduction edges of insulators other than silica lay 0.5 eV too low on silicon, on average, and 0.5 eV too high on germanium. Barriers for holes were 0.7 eV too high on average, and Al₂O₃'s and HfO₂'s on silicon 0.9 to 2.3 eV too high. Nine of the alloy channels weren't compared, SiGe among them. The channel's gap, which the barrier for electrons subtracts, is unchecked, as are the density, the permittivity and the bonds.", "properties": {}}, "caveats": ["The potential feels no long-range field, and it sets where the ions near the interface end up, and so the interface's dipole. Melting eight pairs again in r²SCAN moved their mean barriers by up to 0.7 eV, and the standard errors leave that out.", "A stack has a gap if r²SCAN gives it over 0.3 eV at its one k-point. The others are averaged in, and the mean is unsound if they are the majority.", "By our own rule, a cell is partly crystallised if its cations' strongest Bragg peak is over half a perfect crystal's. Glassy ones have 0.15 to 0.4 of it, and some lie between.", "The hybrid's gaps of these glasses can miss those of real films by about 2 eV either way. Silica's is 9.9 eV against a measured 8.9 (Afanas'ev and Stesmans, 2000)."], "this_stack": {"electron_barrier_ev": 2.751, "hole_barrier_ev": 1.676, "r2scan_gap_at_one_k_point_ev": 0.014}, "mean_of_all_stacks": {"electron_barrier_ev": 2.588, "hole_barrier_ev": 1.84, "percent_with_a_gap": 50.0}, "partly_crystallised": false, "strongest_bragg_peak_of_the_cations": 0.196, "mean_atom_of_the_channel_faces": {"bonds_to_insulator_anions": 2.062, "bonds_to_insulator_cations": 0.312, "bonds_along_the_face": 0.0, "share_with_under_four_bonds": 0.188}, "largest_force_left_ev_angstrom": 1.432, "quench_ps": 13.8, "structure_from_learned_potential": {"lattice_angstrom": [[11.771, 0.0, 0.0], [0.0, 11.771, 0.0], [0.0, 0.0, 33.967]], "sites_fractional": [["Al", 0.0446, 0.0085, 0.444], ["In", 0.2077, 0.2319, 0.4273], ["Al", 0.0148, 0.5144, 0.4184], ["In", 0.2612, 0.7047, 0.4213], ["Al", 0.4786, 0.014, 0.4373], ["In", 0.7399, 0.2139, 0.4379], ["Al", 0.4742, 0.4861, 0.4393], ["In", 0.7022, 0.7097, 0.4362], ["As", 0.1001, 0.3643, 0.3793], ["As", 0.3758, 0.1273, 0.3869], ["As", 0.1143, 0.858, 0.3949], ["As", 0.4068, 0.6021, 0.3793], ["As", 0.6148, 0.3573, 0.3927], ["As", 0.8982, 0.1108, 0.3949], ["As", 0.6016, 0.8742, 0.3962], ["As", 0.8687, 0.6318, 0.3891], ["Al", 0.9846, 0.2356, 0.3436], ["In", 0.2435, 0.9916, 0.3485], ["Al", 0.996, 0.75, 0.3471], ["In", 0.2453, 0.4911, 0.3431], ["Al", 0.5003, 0.2452, 0.3469], ["In", 0.7496, 0.9957, 0.35], ["Al", 0.503, 0.7533, 0.3448], ["In", 0.7405, 0.4863, 0.3478], ["As", 0.1142, 0.125, 0.3032], ["As", 0.3858, 0.375, 0.3032], ["As", 0.1142, 0.625, 0.3032], ["As", 0.3858, 0.875, 0.3032], ["As", 0.6142, 0.125, 0.3032], ["As", 0.8858, 0.375, 0.3032], ["As", 0.6142, 0.625, 0.3032], ["As", 0.8858, 0.875, 0.3032], ["Al", 0.0, 0.0, 0.2599], ["In", 0.25, 0.25, 0.2599], ["Al", 0.0, 0.5, 0.2599], ["In", 0.25, 0.75, 0.2599], ["Al", 0.5, 0.0, 0.2599], ["In", 0.75, 0.25, 0.2599], ["Al", 0.5, 0.5, 0.2599], ["In", 0.75, 0.75, 0.2599], ["As", 0.1142, 0.375, 0.2166], ["As", 0.3858, 0.125, 0.2166], ["As", 0.1142, 0.875, 0.2166], ["As", 0.3858, 0.625, 0.2166], ["As", 0.6142, 0.375, 0.2166], ["As", 0.8858, 0.125, 0.2166], ["As", 0.6142, 0.875, 0.2166], ["As", 0.8858, 0.625, 0.2166], ["Al", 0.0, 0.25, 0.1733], ["In", 0.25, 0.0, 0.1733], ["Al", 0.0, 0.75, 0.1733], ["In", 0.25, 0.5, 0.1733], ["Al", 0.5, 0.25, 0.1733], ["In", 0.75, 0.0, 0.1733], ["Al", 0.5, 0.75, 0.1733], ["In", 0.75, 0.5, 0.1733], ["As", 0.1142, 0.125, 0.13], ["As", 0.3858, 0.375, 0.13], ["As", 0.1142, 0.625, 0.13], ["As", 0.3858, 0.875, 0.13], ["As", 0.6142, 0.125, 0.13], ["As", 0.8858, 0.375, 0.13], ["As", 0.6142, 0.625, 0.13], ["As", 0.8858, 0.875, 0.13], ["Al", 0.0018, 0.004, 0.0852], ["In", 0.2486, 0.2533, 0.0843], ["Al", 0.9988, 0.5016, 0.0876], ["In", 0.2516, 0.76, 0.0812], ["Al", 0.4948, 0.0048, 0.0892], ["In", 0.749, 0.2465, 0.082], ["Al", 0.5023, 0.4993, 0.0838], ["In", 0.7518, 0.7469, 0.0874], ["As", 0.1096, 0.3838, 0.0408], ["As", 0.3922, 0.1258, 0.0442], ["As", 0.1158, 0.8943, 0.038], ["As", 0.3918, 0.6277, 0.0377], ["As", 0.6133, 0.377, 0.0401], ["As", 0.8801, 0.1075, 0.0395], ["As", 0.6293, 0.9005, 0.0508], ["As", 0.8894, 0.6258, 0.0444], ["Al", 0.9584, 0.2713, 0.0057], ["In", 0.2244, 0.0661, 0.9971], ["Al", 0.9875, 0.7584, 0.994], ["In", 0.2137, 0.5419, 0.9944], ["Al", 0.5116, 0.2283, 0.9933], ["In", 0.7773, 0.9151, 0.9882], ["Al", 0.5586, 0.7464, 0.0131], ["In", 0.7788, 0.4741, 0.9987], ["O", 0.7332, 0.1455, 0.6353], ["Si", 0.4429, 0.1161, 0.717], ["Si", 0.4376, 0.1635, 0.9031], ["O", 0.6993, 0.5451, 0.9431], ["Si", 0.1012, 0.6542, 0.5376], ["O", 0.7836, 0.1482, 0.8425], ["N", 0.7626, 0.4746, 0.5128], ["O", 0.1209, 0.0124, 0.9188], ["O", 0.0558, 0.99, 0.7705], ["N", 0.0184, 0.9313, 0.5674], ["O", 0.7552, 0.4495, 0.7825], ["Si", 0.4932, 0.3918, 0.5479], ["N", 0.0999, 0.6637, 0.9747], ["O", 0.9333, 0.8273, 0.7916], ["Si", 0.6917, 0.0094, 0.7325], ["O", 0.6306, 0.8919, 0.7488], ["Si", 0.5627, 0.9815, 0.5714], ["Si", 0.8274, 0.2816, 0.9239], ["N", 0.5464, 0.1626, 0.8701], ["N", 0.8193, 0.7875, 0.5632], ["O", 0.1534, 0.5656, 0.4362], ["Si", 0.4652, 0.3943, 0.6382], ["N", 0.0028, 0.1564, 0.5325], ["Si", 0.776, 0.6371, 0.692], ["Si", 0.8802, 0.9207, 0.5804], ["Si", 0.3719, 0.6078, 0.5106], ["N", 0.8651, 0.331, 0.9689], ["N", 0.2113, 0.0197, 0.532], ["Si", 0.2861, 0.9841, 0.5767], ["O", 0.8202, 0.0189, 0.5525], ["Si", 0.8042, 0.4192, 0.5579], ["N", 0.9247, 0.6027, 0.7902], ["Si", 0.861, 0.3784, 0.682], ["Si", 0.2077, 0.5846, 0.8211], ["N", 0.537, 0.5226, 0.8013], ["Si", 0.7805, 0.5111, 0.6351], ["N", 0.9526, 0.8995, 0.9696], ["N", 0.2236, 0.8813, 0.6019], ["N", 0.9636, 0.3867, 0.7526], ["N", 0.5964, 0.8821, 0.532], ["Si", 0.7801, 0.6058, 0.7809], ["Si", 0.0182, 0.6562, 0.9332], ["Si", 0.6367, 0.8841, 0.9004], ["Si", 0.5395, 0.6239, 0.6631], ["Si", 0.831, 0.3302, 0.7623], ["Si", 0.9332, 0.9349, 0.7609], ["N", 0.5227, 0.3275, 0.6804], ["N", 0.3659, 0.2934, 0.9012], ["O", 0.2398, 0.6481, 0.9001], ["O", 0.4964, 0.8934, 0.8918], ["Si", 0.6155, 0.406, 0.7919], ["N", 0.1919, 0.3501, 0.4783], ["Si", 0.1005, 0.1156, 0.7795], ["O", 0.501, 0.7216, 0.845], ["N", 0.3685, 0.4789, 0.7436], ["Si", 0.0581, 0.3152, 0.7209], ["Si", 0.5846, 0.6157, 0.8372], ["Si", 0.6408, 0.5553, 0.5014], ["N", 0.6885, 0.6926, 0.499], ["N", 0.7812, 0.3665, 0.6401], ["N", 0.3398, 0.3115, 0.629], ["N", 0.5672, 0.2944, 0.5178], ["Si", 0.1451, 0.4844, 0.4778], ["N", 0.8192, 0.037, 0.7664], ["N", 0.2355, 0.4678, 0.8562], ["N", 0.8277, 0.5412, 0.8778], ["Si", 0.6385, 0.099, 0.9491], ["Si", 0.1158, 0.8264, 0.5778], ["O", 0.2087, 0.3311, 0.7798], ["Si", 0.2006, 0.1211, 0.9055], ["Si", 0.7198, 0.0059, 0.6391], ["N", 0.6795, 0.7399, 0.9827], ["Si", 0.0655, 0.0219, 0.5303], ["O", 0.697, 0.9597, 0.8656], ["Si", 0.3054, 0.3169, 0.9474], ["Si", 0.0092, 0.4821, 0.7888], ["N", 0.1824, 0.0709, 0.4537], ["N", 0.4238, 0.3552, 0.4629], ["N", 0.8551, 0.9398, 0.6292], ["N", 0.5376, 0.7378, 0.6903], ["N", 0.9426, 0.2249, 0.6064], ["O", 0.5938, 0.536, 0.8759], ["Si", 0.8523, 0.1539, 0.798], ["Si", 0.0042, 0.9239, 0.9216], ["Si", 0.8071, 0.6864, 0.8621], ["N", 0.5051, 0.5278, 0.5265], ["Si", 0.0579, 0.2542, 0.6355], ["N", 0.3285, 0.6466, 0.8043], ["Si", 0.0051, 0.2707, 0.5624], ["Si", 0.9699, 0.7194, 0.8203], ["Si", 0.6728, 0.2373, 0.87], ["O", 0.1531, 0.7806, 0.5313], ["Si", 0.2698, 0.3219, 0.5859], ["O", 0.8382, 0.7494, 0.6749], ["N", 0.2102, 0.569, 0.5161], ["N", 0.3833, 0.9044, 0.8184], ["N", 0.888, 0.6714, 0.9532], ["O", 0.397, 0.0027, 0.7404], ["N", 0.992, 0.312, 0.6765], ["Si", 0.4488, 0.3642, 0.7248], ["N", 0.7481, 0.1515, 0.913], ["N", 0.2216, 0.1893, 0.9507], ["N", 0.1136, 0.6944, 0.836], ["N", 0.7758, 0.3052, 0.7161], ["N", 0.8215, 0.5446, 0.5881], ["N", 0.9362, 0.3088, 0.8904], ["N", 0.3786, 0.2394, 0.7371], ["Si", 0.2843, 0.05, 0.4892], ["N", 0.2367, 0.4432, 0.9423], ["N", 0.4446, 0.5306, 0.6492], ["N", 0.3343, 0.0644, 0.8875], ["N", 0.7692, 0.1702, 0.4978], ["Si", 0.6741, 0.2081, 0.5351], ["O", 0.3766, 0.5897, 0.4633], ["O", 0.0831, 0.1899, 0.7387], ["N", 0.1293, 0.3057, 0.5899], ["Si", 0.5018, 0.2142, 0.8264], ["N", 0.7097, 0.3481, 0.9008], ["N", 0.6787, 0.5939, 0.6555], ["Si", 0.8795, 0.0892, 0.5142], ["O", 0.4746, 0.1058, 0.798], ["N", 0.5741, 0.3547, 0.7489], ["O", 0.6025, 0.1056, 0.5543], ["N", 0.3948, 0.9473, 0.478], ["N", 0.4875, 0.72, 0.7666], ["N", 0.7431, 0.2907, 0.5697], ["N", 0.0518, 0.7865, 0.9072], ["Si", 0.7483, 0.684, 0.9448], ["O", 0.6575, 0.1594, 0.9917], ["N", 0.0037, 0.4102, 0.8327], ["Si", 0.7032, 0.7906, 0.5336], ["O", 0.1664, 0.3994, 0.7123], ["O", 0.6093, 0.5445, 0.4538], ["N", 0.9403, 0.3873, 0.543], ["N", 0.3759, 0.2855, 0.8227], ["Si", 0.9168, 0.4872, 0.5063], ["Si", 0.2836, 0.3263, 0.8606], ["Si", 0.3078, 0.2361, 0.7815], ["Si", 0.2995, 0.1722, 0.6428], ["Si", 0.8543, 0.8855, 0.6768], ["N", 0.9205, 0.9852, 0.8886], ["Si", 0.0278, 0.2691, 0.8511], ["O", 0.3856, 0.1117, 0.673], ["O", 0.3997, 0.7401, 0.5199], ["N", 0.5011, 0.1434, 0.946], ["N", 0.6242, 0.297, 0.8237], ["Si", 0.9052, 0.6619, 0.5689], ["N", 0.246, 0.1052, 0.7891], ["N", 0.3601, 0.1761, 0.4944], ["Si", 0.7049, 0.4896, 0.8984], ["N", 0.6613, 0.958, 0.9429], ["N", 0.163, 0.2329, 0.8689], ["N", 0.9614, 0.6166, 0.5236], ["O", 0.5296, 0.3829, 0.5941], ["N", 0.5957, 0.1264, 0.7212], ["O", 0.3962, 0.3241, 0.9829], ["Si", 0.3743, 0.9304, 0.8717], ["N", 0.1442, 0.5335, 0.7786], ["Si", 0.592, 0.7609, 0.7342], ["N", 0.3455, 0.359, 0.5458], ["Si", 0.1933, 0.5162, 0.9025], ["Si", 0.8003, 0.0427, 0.8806], ["N", 0.7171, 0.7506, 0.8991], ["N", 0.6131, 0.9527, 0.6148], ["O", 0.5609, 0.1366, 0.4549], ["N", 0.8641, 0.5244, 0.6801], ["O", 0.2655, 0.8494, 0.879], ["Si", 0.3686, 0.0177, 0.7874], ["N", 0.9984, 0.4627, 0.4679], ["N", 0.9965, 0.1695, 0.8131], ["N", 0.4202, 0.9548, 0.5599], ["N", 0.7158, 0.6608, 0.8217], ["Si", 0.4472, 0.8733, 0.5193], ["Si", 0.6318, 0.2707, 0.7115], ["N", 0.7421, 0.9718, 0.6882], ["Si", 0.1678, 0.7535, 0.8806], ["N", 0.0426, 0.6951, 0.5853], ["O", 0.3012, 0.1093, 0.6001], ["Si", 0.4293, 0.5842, 0.7737], ["Si", 0.2269, 0.4451, 0.7519], ["N", 0.0458, 0.5378, 0.9036], ["N", 0.7221, 0.6624, 0.739], ["O", 0.1636, 0.1811, 0.6553], ["Si", 0.4898, 0.2331, 0.4798], ["N", 0.9679, 0.9915, 0.4899], ["Si", 0.7988, 0.2459, 0.6135], ["Si", 0.9499, 0.4574, 0.878], ["O", 0.9404, 0.8992, 0.7147], ["Si", 0.4189, 0.7653, 0.8086], ["Si", 0.3164, 0.3171, 0.4967]]}, "structure_after_r2scan": {"lattice_angstrom": [[11.771, 0.0, 0.0], [0.0, 11.771, 0.0], [0.0, 0.0, 33.967]], "sites_fractional": [["Al", 0.0465, 0.0123, 0.4453], ["In", 0.2095, 0.238, 0.429], ["Al", 0.0177, 0.5201, 0.4193], ["In", 0.2651, 0.7104, 0.4225], ["Al", 0.4816, 0.0203, 0.439], ["In", 0.7415, 0.219, 0.4392], ["Al", 0.4768, 0.495, 0.4404], ["In", 0.7056, 0.7161, 0.4373], ["As", 0.1008, 0.367, 0.3805], ["As", 0.3763, 0.1314, 0.3882], ["As", 0.1154, 0.8615, 0.3959], ["As", 0.4075, 0.6048, 0.3798], ["As", 0.6175, 0.3606, 0.3937], ["As", 0.8997, 0.1142, 0.3963], ["As", 0.6016, 0.8783, 0.3972], ["As", 0.8701, 0.6364, 0.39], ["Al", 0.9863, 0.2373, 0.3444], ["In", 0.2453, 0.9941, 0.349], ["Al", 0.9978, 0.752, 0.3474], ["In", 0.2466, 0.4932, 0.3437], ["Al", 0.5019, 0.2479, 0.3473], ["In", 0.7515, 0.9981, 0.3508], ["Al", 0.5043, 0.7554, 0.3454], ["In", 0.7434, 0.4899, 0.3483], ["As", 0.1142, 0.125, 0.3032], ["As", 0.3858, 0.375, 0.3032], ["As", 0.1142, 0.625, 0.3032], ["As", 0.3858, 0.875, 0.3032], ["As", 0.6142, 0.125, 0.3032], ["As", 0.8858, 0.375, 0.3032], ["As", 0.6142, 0.625, 0.3032], ["As", 0.8858, 0.875, 0.3032], ["Al", 0.0, 0.0, 0.2599], ["In", 0.25, 0.25, 0.2599], ["Al", 0.0, 0.5, 0.2599], ["In", 0.25, 0.75, 0.2599], ["Al", 0.5, 0.0, 0.2599], ["In", 0.75, 0.25, 0.2599], ["Al", 0.5, 0.5, 0.2599], ["In", 0.75, 0.75, 0.2599], ["As", 0.1142, 0.375, 0.2166], ["As", 0.3858, 0.125, 0.2166], ["As", 0.1142, 0.875, 0.2166], ["As", 0.3858, 0.625, 0.2166], ["As", 0.6142, 0.375, 0.2166], ["As", 0.8858, 0.125, 0.2166], ["As", 0.6142, 0.875, 0.2166], ["As", 0.8858, 0.625, 0.2166], ["Al", 0.0, 0.25, 0.1733], ["In", 0.25, 0.0, 0.1733], ["Al", 0.0, 0.75, 0.1733], ["In", 0.25, 0.5, 0.1733], ["Al", 0.5, 0.25, 0.1733], ["In", 0.75, 0.0, 0.1733], ["Al", 0.5, 0.75, 0.1733], ["In", 0.75, 0.5, 0.1733], ["As", 0.1142, 0.125, 0.13], ["As", 0.3858, 0.375, 0.13], ["As", 0.1142, 0.625, 0.13], ["As", 0.3858, 0.875, 0.13], ["As", 0.6142, 0.125, 0.13], ["As", 0.8858, 0.375, 0.13], ["As", 0.6142, 0.625, 0.13], ["As", 0.8858, 0.875, 0.13], ["Al", 0.9911, 0.0149, 0.0851], ["In", 0.2452, 0.2572, 0.0859], ["Al", 0.9967, 0.5006, 0.0872], ["In", 0.2587, 0.743, 0.084], ["Al", 0.4902, 0.0092, 0.0905], ["In", 0.7431, 0.2525, 0.0834], ["Al", 0.4984, 0.5026, 0.0853], ["In", 0.746, 0.7516, 0.0892], ["As", 0.1047, 0.3805, 0.0407], ["As", 0.3905, 0.1327, 0.0461], ["As", 0.1121, 0.926, 0.0289], ["As", 0.3878, 0.6254, 0.0352], ["As", 0.605, 0.3795, 0.0407], ["As", 0.8654, 0.1103, 0.0389], ["As", 0.618, 0.8985, 0.0529], ["As", 0.8752, 0.6215, 0.0467], ["Al", 0.9509, 0.2735, 0.0062], ["In", 0.2343, 0.089, 0.9959], ["Al", 0.963, 0.7355, 0.9948], ["In", 0.2024, 0.5385, 0.9953], ["Al", 0.5069, 0.2329, 0.9938], ["In", 0.7645, 0.9273, 0.9944], ["Al", 0.5556, 0.7461, 0.0131], ["In", 0.7667, 0.4738, 0.9994], ["O", 0.7356, 0.155, 0.637], ["Si", 0.4417, 0.1248, 0.718], ["Si", 0.4345, 0.1711, 0.9035], ["O", 0.6954, 0.5522, 0.9444], ["Si", 0.1029, 0.6616, 0.5388], ["O", 0.7867, 0.1509, 0.8451], ["N", 0.7647, 0.4844, 0.5141], ["O", 0.1219, 0.0218, 0.9212], ["O", 0.0542, 0.998, 0.7725], ["N", 0.0216, 0.9402, 0.5693], ["O", 0.7534, 0.4571, 0.7842], ["Si", 0.4951, 0.4006, 0.5491], ["N", 0.0907, 0.6629, 0.9772], ["O", 0.9304, 0.8369, 0.7938], ["Si", 0.6903, 0.0191, 0.7339], ["O", 0.6302, 0.9004, 0.7499], ["Si", 0.5643, 0.9901, 0.5735], ["Si", 0.8228, 0.2897, 0.9248], ["N", 0.5438, 0.1691, 0.8711], ["N", 0.8222, 0.7967, 0.565], ["O", 0.1568, 0.5708, 0.4367], ["Si", 0.4665, 0.4045, 0.6393], ["N", 0.0047, 0.1654, 0.5345], ["Si", 0.7752, 0.647, 0.6934], ["Si", 0.8817, 0.9292, 0.5823], ["Si", 0.3751, 0.6166, 0.5123], ["N", 0.8592, 0.3368, 0.9703], ["N", 0.2136, 0.0282, 0.5338], ["Si", 0.2877, 0.9967, 0.578], ["O", 0.8227, 0.0274, 0.5544], ["Si", 0.8055, 0.4283, 0.5592], ["N", 0.9221, 0.6106, 0.7917], ["Si", 0.8594, 0.3876, 0.6838], ["Si", 0.2057, 0.5939, 0.8218], ["N", 0.5349, 0.5301, 0.8025], ["Si", 0.7812, 0.5208, 0.6367], ["N", 0.9695, 0.8938, 0.9798], ["N", 0.2215, 0.8948, 0.6041], ["N", 0.9616, 0.3946, 0.7542], ["N", 0.5972, 0.8894, 0.5349], ["Si", 0.7777, 0.6131, 0.7821], ["Si", 0.0175, 0.6624, 0.9332], ["Si", 0.6343, 0.8897, 0.9019], ["Si", 0.5398, 0.6339, 0.6636], ["Si", 0.8299, 0.3365, 0.7643], ["Si", 0.9315, 0.9438, 0.7626], ["N", 0.5226, 0.3395, 0.6819], ["N", 0.3664, 0.3026, 0.9016], ["O", 0.2374, 0.6563, 0.9021], ["O", 0.4944, 0.9026, 0.893], ["Si", 0.6137, 0.4128, 0.7936], ["N", 0.1935, 0.3583, 0.4795], ["Si", 0.0992, 0.1238, 0.7811], ["O", 0.4993, 0.7309, 0.8457], ["N", 0.3667, 0.4873, 0.7447], ["Si", 0.0562, 0.3232, 0.7225], ["Si", 0.582, 0.6239, 0.8381], ["Si", 0.6429, 0.5645, 0.5027], ["N", 0.6908, 0.702, 0.5007], ["N", 0.7808, 0.3763, 0.6417], ["N", 0.3408, 0.3225, 0.63], ["N", 0.5683, 0.3021, 0.5193], ["Si", 0.1471, 0.4927, 0.479], ["N", 0.8177, 0.0453, 0.7681], ["N", 0.2349, 0.477, 0.8568], ["N", 0.8239, 0.5478, 0.8792], ["Si", 0.6327, 0.1051, 0.9501], ["Si", 0.1168, 0.8333, 0.5789], ["O", 0.208, 0.3401, 0.7813], ["Si", 0.1994, 0.1315, 0.9054], ["Si", 0.7224, 0.0164, 0.6411], ["N", 0.6806, 0.7458, 0.9847], ["Si", 0.0683, 0.0324, 0.5319], ["O", 0.6977, 0.9653, 0.8677], ["Si", 0.3054, 0.3268, 0.9471], ["Si", 0.0074, 0.4905, 0.79], ["N", 0.1833, 0.0766, 0.4556], ["N", 0.4263, 0.3644, 0.4642], ["N", 0.8571, 0.9488, 0.6311], ["N", 0.5384, 0.7481, 0.6911], ["N", 0.9435, 0.236, 0.6079], ["O", 0.5902, 0.5452, 0.8771], ["Si", 0.8511, 0.1603, 0.8], ["Si", 0.0139, 0.9287, 0.9266], ["Si", 0.804, 0.6932, 0.8633], ["N", 0.507, 0.5367, 0.5279], ["Si", 0.0579, 0.2655, 0.6372], ["N", 0.3267, 0.6557, 0.8051], ["Si", 0.0065, 0.2814, 0.5639], ["Si", 0.9678, 0.7271, 0.8212], ["Si", 0.6697, 0.2435, 0.8718], ["O", 0.1575, 0.7883, 0.5336], ["Si", 0.27, 0.337, 0.5872], ["O", 0.8372, 0.7596, 0.6767], ["N", 0.2114, 0.5775, 0.5175], ["N", 0.3818, 0.9129, 0.8192], ["N", 0.884, 0.6802, 0.9508], ["O", 0.3952, 0.0112, 0.7412], ["N", 0.9901, 0.3206, 0.6782], ["Si", 0.4471, 0.3721, 0.7263], ["N", 0.7422, 0.1593, 0.9145], ["N", 0.2203, 0.2022, 0.9499], ["N", 0.1114, 0.7038, 0.8375], ["N", 0.7744, 0.3143, 0.718], ["N", 0.8237, 0.5535, 0.5898], ["N", 0.9324, 0.3165, 0.8916], ["N", 0.3762, 0.2473, 0.7379], ["Si", 0.287, 0.0583, 0.4907], ["N", 0.2368, 0.4522, 0.9425], ["N", 0.4455, 0.542, 0.6489], ["N", 0.3311, 0.0726, 0.888], ["N", 0.7701, 0.1768, 0.4994], ["Si", 0.6751, 0.2167, 0.5367], ["O", 0.3803, 0.6007, 0.465], ["O", 0.0806, 0.1977, 0.7403], ["N", 0.13, 0.3171, 0.5915], ["Si", 0.5012, 0.2216, 0.8274], ["N", 0.7046, 0.3556, 0.9027], ["N", 0.6788, 0.6054, 0.6562], ["Si", 0.8811, 0.0982, 0.5161], ["O", 0.4732, 0.1136, 0.7989], ["N", 0.572, 0.3619, 0.7507], ["O", 0.6038, 0.1138, 0.5562], ["N", 0.3986, 0.9566, 0.4802], ["N", 0.4855, 0.7279, 0.767], ["N", 0.744, 0.3001, 0.5711], ["N", 0.0574, 0.795, 0.9107], ["Si", 0.7433, 0.691, 0.9452], ["O", 0.6513, 0.1646, 0.993], ["N", 0.001, 0.4185, 0.834], ["Si", 0.7057, 0.7994, 0.5352], ["O", 0.1643, 0.4073, 0.7138], ["O", 0.6117, 0.5534, 0.4551], ["N", 0.9413, 0.3963, 0.5441], ["N", 0.3757, 0.2937, 0.8235], ["Si", 0.9185, 0.4965, 0.5074], ["Si", 0.2832, 0.3355, 0.861], ["Si", 0.3066, 0.2445, 0.7824], ["Si", 0.2996, 0.1844, 0.6441], ["Si", 0.855, 0.8952, 0.6788], ["N", 0.9107, 0.9853, 0.9004], ["Si", 0.0258, 0.2784, 0.8523], ["O", 0.3864, 0.122, 0.6738], ["O", 0.4013, 0.749, 0.5226], ["N", 0.4953, 0.1486, 0.9469], ["N", 0.625, 0.3033, 0.8252], ["Si", 0.907, 0.67, 0.5706], ["N", 0.2444, 0.1138, 0.7905], ["N", 0.3608, 0.1854, 0.4951], ["Si", 0.7004, 0.4967, 0.8995], ["N", 0.6588, 0.9636, 0.945], ["N", 0.1614, 0.2425, 0.8698], ["N", 0.9632, 0.6255, 0.5256], ["O", 0.5312, 0.392, 0.5954], ["N", 0.5941, 0.1349, 0.7222], ["O", 0.3934, 0.3302, 0.9836], ["Si", 0.3735, 0.9393, 0.872], ["N", 0.1419, 0.5424, 0.7797], ["Si", 0.5921, 0.7697, 0.7356], ["N", 0.347, 0.3697, 0.547], ["Si", 0.1921, 0.524, 0.9028], ["Si", 0.7978, 0.0485, 0.8845], ["N", 0.7111, 0.7566, 0.9], ["N", 0.6154, 0.9626, 0.6168], ["O", 0.5617, 0.1444, 0.456], ["N", 0.8621, 0.5338, 0.682], ["O", 0.266, 0.8569, 0.8802], ["Si", 0.3667, 0.0266, 0.7881], ["N", 0.0004, 0.473, 0.469], ["N", 0.9955, 0.1763, 0.8151], ["N", 0.4211, 0.9619, 0.5625], ["N", 0.7136, 0.668, 0.8229], ["Si", 0.4492, 0.8816, 0.5213], ["Si", 0.6306, 0.28, 0.713], ["N", 0.7436, 0.9821, 0.6899], ["Si", 0.1686, 0.7616, 0.8816], ["N", 0.0452, 0.7037, 0.5869], ["O", 0.2997, 0.1188, 0.602], ["Si", 0.4275, 0.5918, 0.7748], ["Si", 0.225, 0.454, 0.7531], ["N", 0.0443, 0.5447, 0.9044], ["N", 0.719, 0.6701, 0.7402], ["O", 0.1641, 0.1934, 0.657], ["Si", 0.4913, 0.242, 0.4808], ["N", 0.9705, 0.0007, 0.492], ["Si", 0.7995, 0.2564, 0.615], ["Si", 0.9464, 0.4651, 0.879], ["O", 0.9407, 0.9072, 0.7166], ["Si", 0.417, 0.7736, 0.8091], ["Si", 0.3183, 0.327, 0.4977]]}, "definitions": "The barrier for holes is the channel's valence edge less the insulator's, and that for electrons is the insulator's conduction edge less the channel's. By our own rule, the glass's valence edge passes over one filled level for every 20 anions, which in oxides usually puts it 0.2 to 0.7 eV under the highest, and with nitrogen can put it further. Its conduction edge passes over up to as many empty levels that are spread over fewer than ten atoms.", "run_times": ["r²SCAN and HSE06 on the channel's crystal in our DFT code (8 atoms): 322 s on 16 vCPUs (Intel Xeon).", "melt, quench and vibrations of the glass with PET-MAD, 6 runs (129 atoms): 2,822 to 3,154 s each on 4 vCPUs (AMD EPYC).", "r²SCAN relaxation of the glass in our DFT code, 5 runs (129 atoms): 83 to 142 s each on 16 vCPUs (AMD EPYC, Intel Xeon).", "levels of the glass in our DFT code, once with HSE06 and twice with dielectric-dependent PBE0, 5 runs (129 atoms): 141 to 441 s each on 16 vCPUs (AMD EPYC, Intel Xeon).", "r²SCAN relaxation of the glass in our DFT code, with no result: 363 s on 16 vCPUs (Intel Xeon).", "melt and quench of the insulator on the channel with PET-MAD, 10 runs (278 atoms): 518 to 1,858 s each on 16 vCPUs (AMD EPYC, Intel Xeon).", "r²SCAN relaxation of the stack in our DFT code, 10 runs (278 atoms): 185 to 518 s each on 16 vCPUs (AMD EPYC, Intel Xeon)."]}